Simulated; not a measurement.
{"formula": "MgSn2O5", "space_group": "Cmcm", "property": "Bader charges", "method": {"name": "r²SCAN, with Bader's analysis of the density", "program": "our DFT code", "known_error": "In our tests on over 100 crystals, our DFT code's and VASP's mean charges of an element differed by 0.01 e in the median, and by about 0.3 e at most, in perchlorates, where our DFT code's match a calculation with all the electrons."}, "notes": ["Sites are numbered by element in the order of the structure's list, and are given only where an element's atoms differ by 0.05 e or more.", "A Bader charge is not an oxidation state: in a salt it's usually smaller, and in an alloy it also counts how the atoms share the space.", "Our own script averages the atoms' charges, and gives any maximum of the density on a bond between two like atoms of a non-metal or metalloid to those atoms.", "The values leave out spin–orbit coupling.", "The remaining notes are on the crystal's structure and ground state.", "The gap in r²SCAN is typically 20 to 30% too narrow, by our tests."], "values": {"mean_charges_e": {"Mg": 1.77, "Sn": 2.57, "O": -1.38}, "charges_of_unlike_sites_e": {"O1": -1.42, "O2": -1.37, "O3": -1.37}, "mean_basin_volumes_Å3": {"Mg": 4.9, "Sn": 10.5, "O": 15.5}}, "structure": {"cell": {"a": 3.941, "b": 10.319, "c": 10.214}, "sites": [["Mg", "4c", 0, 0.1877, 0.25], ["Sn", "8f", 0, 0.1356, 0.5666], ["O", "4c", 0, 0.7745, 0.25], ["O", "8f", 0, 0.0516, 0.1151], ["O", "8f", 0, 0.3059, 0.0642]], "relaxed_in": "r²SCAN", "starting_structure": "a calculated one from the Materials Project"}, "ground_state": {"method": "r²SCAN", "program": "our DFT code", "energy_above_hull_meV_per_atom": 57, "magnetic_order": "none"}, "run_times": {"this_property": ["Our DFT code, r²SCAN single point with Bader charges (16 atoms, 180 k-points): 18 s on 4 vCPUs (AMD EPYC)."]}}